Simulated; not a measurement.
{"formula": "Ca2Pd5Pt5", "space_group": "Pmmm", "property": "electric field gradients and quadrupole couplings", "method": {"name": "r²SCAN", "program": "our DFT code", "known_error": "These runs use's own PAW data, which differ from the ground state's."}, "notes": ["The gradients are for atoms at rest. Vzz is the tensor's principal value of largest size. A coupling is the size of eQVzz/h, for the isotope's tabulated quadrupole moment Q (Stone, IAEA, INDC(NDS)-0833, 2021). A site's number counts its element's sites in the structure's order.", "Spin–orbit coupling is left out, which can move the gradients at and beside Pt. In our tests it moved some heavy elements' by next to nothing, and Bi's in Bi₂Se₃ by over half."], "caution": "Some of these results are doubtful; see the notes after them.", "structure": {"cell": {"a": 4.418, "b": 5.31, "c": 9.194}, "sites": [["Ca", "1a", 0, 0, 0], ["Ca", "1g", 0, 0.5, 0.5], ["Pd", "1d", 0.5, 0, 0.5], ["Pd", "2q", 0, 0, 0.3317], ["Pd", "2r", 0, 0.5, 0.1673], ["Pt", "1f", 0.5, 0.5, 0], ["Pt", "4v", 0.5, 0.2489, 0.2486]], "relaxed_in": "r²SCAN", "starting_structure": "a calculated one from the Alexandria database"}, "values": {"sites": {"Ca1": {"Vzz_1e21_V_per_m2": 2.33, "asymmetry": 0.06, "isotope": "43Ca", "quadrupole_coupling_size_MHz": 2.3, "highest_NQR_line_MHz": 0.493}, "Ca2": {"Vzz_1e21_V_per_m2": 2.42, "asymmetry": 0.03, "isotope": "43Ca", "quadrupole_coupling_size_MHz": 2.39, "highest_NQR_line_MHz": 0.512}, "Pd1": {"Vzz_1e21_V_per_m2": -3.66, "asymmetry": 0.79, "isotope": "105Pd", "quadrupole_coupling_size_MHz": 58.4, "highest_NQR_line_MHz": 16.0}, "Pd2": {"Vzz_1e21_V_per_m2": -2.19, "asymmetry": 0.47, "isotope": "105Pd", "quadrupole_coupling_size_MHz": 34.9, "highest_NQR_line_MHz": 10.1}, "Pd3": {"Vzz_1e21_V_per_m2": -2.23, "asymmetry": 0.02, "isotope": "105Pd", "quadrupole_coupling_size_MHz": 35.6, "highest_NQR_line_MHz": 10.7}, "Pt1": {"Vzz_1e21_V_per_m2": -9.54, "asymmetry": 0.86, "Vzz_axis": "along c"}, "Pt2": {"Vzz_1e21_V_per_m2": -10.7, "asymmetry": 0.85, "Vzz_axis": "at 29° to its shortest bond (to Pt)"}}}, "ground_state": {"method": "r²SCAN", "program": "our DFT code", "energy_above_hull_meV_per_atom": 30, "magnetic_order": "none"}, "notes_on_the_results": {"notes": ["At Pt1, a coarser mesh of k-points changes the gradient by 6%.", "At Pt2, a coarser mesh of k-points changes the gradient by 5%.", "By Löwdin's projections in our DFT code, Pt1's d orbitals hold 8.96 electrons, and dxy + dx²−y² − (dxz + dyz)/2 − dz² is +0.25, with z along the axis of Vzz; Pt2's d orbitals hold 8.98 electrons, and dxy + dx²−y² − (dxz + dyz)/2 − dz² is +0.22, with z along the axis of Vzz. These counts move charge from anions to cations, so they compare only between sites with like neighbours, and to about 0.03 electron. A positive imbalance makes Vzz more positive, but uneven p orbitals, which aren't counted, often outweigh it.", "The gradient at Pd1, Pd2, Pd3, Pt1 and Pt2 is what is left of large parts that cancel. In our repeats of gradients over 0.3 × 10²¹ V/m² that passed our other checks, our DFT code's and VASP's sizes differed by over a quarter at 3 of 36 sites of Pd.", "At Ca1, Ca2, Pd1, Pd2 and Pd3, a coarser mesh of k-points may change the gradient by up to a quarter, or by 0.04 × 10²¹ V/m² where it is small.", "We haven't compared a gradient at Pt1 and Pt2 with measurement, so the known error doesn't cover it.", "Where the asymmetry is near 1, Vzz's sign and axis say little."]}, "run_times": {"this_property": ["Our DFT code, r²SCAN single point with electric field gradients (12 atoms, 880 k-points): 3.1 min on 4 vCPUs (Intel Xeon).", "Our DFT code, r²SCAN single point with electric field gradients on a coarser k-mesh as a check (12 atoms, 392 k-points): 23 s on 4 vCPUs (Intel Xeon).", "Our DFT code, r²SCAN single point (12 atoms, 392 k-points): 49 s on 4 vCPUs (Intel Xeon).", "Together these used 17 vCPU-minutes."]}}